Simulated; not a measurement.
{"material": "amorphous Ti₆₉Zr₂₅La₆ oxide", "family": "optical oxide films and glasses", "design": {"base": "Ti", "second": "La", "second_percent": 6, "third": "Zr", "third_percent": 25, "fourth": null, "fourth_percent": 0}, "nominal_atomic_percent": {"La": 2.02, "O": 66.33, "Ti": 23.23, "Zr": 8.42}, "method": "One cell of this glass, which learned potentials quenched from the melt and DFT then relaxed. One cell's values scatter about the glass's. Springs kept the hot anions from pairing. So fast a quench leaves more disorder than a real glass has, and the composition may really crystallise or unmix. VASP then calculated the cells in r²SCAN+rVV10 at one k-point, without spin. A cell counts as relaxed if no force is over 0.15 eV/Å. A learned potential proposes how the ions follow a strain or a field, and directions in which it slides are pinned. That can leave one cell's modulus a fifth too high. The moduli are Voigt's averages, an upper bound. Neighbours are counted within 1.32 times the cation's usual distance to its three nearest anions, and their means are over the cations. The mean bond length averages each kind of bond's median. The formation energy is from the elements' crystals and molecules, whose runs had their own cutoff and k-meshes, with no correction. The electrons' responses are plain r²SCAN's. The spectrum is of independent electrons on a finer mesh, with the empty bands raised by HSE06's shift. Tauc's line is fitted where α is 30,000 to 200,000 per cm, and no gap is given where it ends well below the cells' lowest transitions. The index is at 633 nm, from ε∞ in a finite field, with that spectrum's dispersion.", "check_against_measurements": {"summary": "Against measurements on dense films and bulk glasses of oxides and oxynitrides, this method's mean error, and its root-mean-square error in a change, were: density 1% low and 5% (45 cases); Young's modulus 18% low and 21% (29 cases); index 1% high and 3% (34 cases); dielectric constant κ 3% low and 37% (76 cases); Tauc gap 13% low and 23% (31 cases, and 1 with no value). Over amorphous materials of all sorts, they were 1% high and 2% for 50 bond lengths, and 1% high and 13% for 53 coordination numbers. No formation energy or thermal conductivity was compared.", "properties": {"density": {"bar": "met", "least_change_taken_as_resolved": "12%"}, "Young's modulus": {"bar": "missed, with an error in a change of 21% (23% among films), against a bar of 11% and 64% for predicting no change", "least_change_taken_as_resolved": "26%"}, "refractive index": {"bar": "missed, with an error in a change of 4.1% among films, against a bar of 3.5% and 19% for predicting no change", "least_change_taken_as_resolved": "7%"}, "dielectric constant κ": {"bar": "missed, with an error in a change of 37% (45% among films), against a bar of 15% and 90% for predicting no change", "least_change_taken_as_resolved": "57%"}, "Tauc gap": {"bar": "missed, with an error in a change of 23%, against a bar of 9% and 39% for predicting no change", "least_change_taken_as_resolved": "26%"}, "mean bond length": {"bar": "missed, with an error in a change of 2.7% among films, against a bar of 2% and 22% for predicting no change", "least_change_taken_as_resolved": "4%"}, "mean coordination number": {"bar": "missed, with an error in a change of 13% (15% among films), against a bar of 10% and 69% for predicting no change", "least_change_taken_as_resolved": "17%"}}}, "atoms_in_the_cell": {"La": 2, "O": 65, "Ti": 23, "Zr": 8}, "density_g_per_cm3": 4.372, "youngs_modulus_gpa": 115.708, "mean_coordination": 5.818, "mean_bond_length_angstrom": 2.021, "formation_energy_ev_per_atom": -3.43, "bulk_modulus_gpa": 99.779, "shear_modulus_gpa": 44.274, "failures": [], "structure_from_the_learned_potential": {"cubic_cell_side_angstrom": 10.627, "positions_angstrom": {"La": [[1.706, 6.586, 6.527], [0.252, 10.388, 3.632]], "O": [[10.501, 4.716, 2.68], [3.697, 9.186, 3.288], [10.374, 0.973, 9.221], [10.274, 8.521, 9.555], [5.739, 3.839, 4.588], [6.671, 5.256, 1.919], [9.837, 6.666, 0.812], [1.936, 6.208, 0.987], [6.257, 0.009, 8.302], [4.575, 3.37, 1.388], [6.58, 1.315, 4.904], [6.983, 6.211, 6.67], [3.341, 3.783, 5.217], [8.587, 3.828, 5.056], [3.235, 4.852, 9.925], [2.411, 8.838, 5.719], [3.065, 10.381, 8.53], [9.726, 0.093, 1.485], [7.775, 2.163, 10.303], [0.375, 9.864, 7.125], [3.67, 5.584, 2.951], [10.427, 2.598, 0.532], [8.639, 6.378, 8.558], [1.367, 1.329, 5.365], [1.211, 6.646, 8.88], [3.537, 7.205, 8.155], [8.162, 1.173, 7.095], [3.127, 1.997, 6.998], [2.507, 2.338, 9.698], [1.98, 4.101, 7.704], [8.381, 10.177, 10.001], [0.529, 8.535, 1.964], [6.053, 7.94, 2.135], [3.973, 6.71, 5.607], [9.962, 6.423, 6.215], [6.118, 7.457, 8.811], [4.157, 0.056, 5.654], [8.255, 9.016, 7.685], [0.652, 6.778, 3.992], [5.438, 9.497, 10.588], [6.093, 9.344, 4.178], [6.838, 5.06, 10.173], [8.053, 8.325, 5.339], [8.701, 0.084, 4.593], [6.07, 6.22, 4.161], [8.455, 6.111, 3.839], [9.733, 1.998, 3.25], [4.204, 1.544, 3.383], [2.785, 8.502, 10.538], [8.553, 8.503, 2.708], [5.544, 2.433, 7.21], [7.579, 7.919, 0.094], [6.896, 0.493, 2.187], [1.531, 1.385, 2.517], [3.749, 0.4, 1.048], [5.194, 5.037, 7.903], [2.141, 3.6, 1.8], [7.423, 3.064, 2.621], [5.548, 8.631, 6.494], [7.841, 3.611, 7.921], [0.831, 4.437, 5.258], [10.38, 4.595, 9.602], [5.434, 2.59, 9.698], [10.55, 2.731, 7.163], [4.531, 6.503, 0.432]], "Ti": [[7.279, 7.75, 3.683], [7.003, 5.203, 8.347], [8.487, 7.233, 6.803], [9.252, 1.146, 0.084], [4.157, 8.928, 4.993], [0.619, 6.737, 2.096], [6.661, 1.781, 8.472], [10.125, 5.391, 4.399], [7.82, 1.349, 3.48], [10.159, 6.332, 9.626], [4.452, 5.28, 4.48], [7.208, 4.662, 3.75], [8.837, 2.816, 6.587], [2.835, 6.763, 9.818], [3.235, 1.937, 1.974], [6.826, 9.074, 9.368], [3.653, 9.956, 10.137], [5.136, 7.03, 7.248], [3.356, 4.86, 1.257], [6.253, 6.646, 0.735], [9.83, 9.867, 8.456], [0.314, 2.906, 2.249], [1.697, 3.06, 6.076]], "Zr": [[0.731, 2.935, 9.148], [3.865, 3.339, 8.52], [6.507, 3.429, 0.778], [7.179, 10.129, 5.947], [4.658, 2.113, 5.333], [2.297, 0.008, 6.716], [5.302, 9.84, 2.212], [9.317, 8.782, 0.858]]}}, "structure_relaxed_by_dft": {"cubic_cell_side_angstrom": 10.615, "positions_angstrom": {"La": [[1.686, 6.603, 6.52], [0.24, 10.353, 3.657]], "O": [[10.479, 4.686, 2.696], [3.704, 9.15, 3.277], [10.366, 0.967, 9.224], [10.258, 8.52, 9.547], [5.725, 3.845, 4.579], [6.645, 5.262, 1.921], [9.822, 6.666, 0.837], [1.933, 6.199, 0.977], [6.259, 10.607, 8.285], [4.573, 3.363, 1.392], [6.583, 1.333, 4.902], [6.976, 6.181, 6.657], [3.319, 3.771, 5.167], [8.575, 3.841, 5.062], [3.234, 4.838, 9.916], [2.398, 8.843, 5.68], [3.139, 10.347, 8.479], [9.691, 0.1, 1.514], [7.783, 2.187, 10.281], [0.391, 9.837, 7.126], [3.676, 5.6, 2.923], [10.433, 2.572, 0.553], [8.636, 6.359, 8.548], [1.355, 1.328, 5.347], [1.205, 6.632, 8.87], [3.538, 7.198, 8.152], [8.157, 1.165, 7.103], [3.109, 1.999, 6.978], [2.513, 2.319, 9.703], [1.986, 4.085, 7.699], [8.36, 10.176, 10.004], [0.561, 8.56, 1.931], [6.053, 7.939, 2.126], [3.954, 6.688, 5.604], [9.939, 6.454, 6.191], [6.134, 7.431, 8.777], [4.176, 0.054, 5.648], [8.249, 9.009, 7.687], [0.637, 6.799, 3.974], [5.423, 9.457, 10.564], [6.089, 9.354, 4.16], [6.809, 5.059, 10.162], [8.012, 8.318, 5.344], [8.671, 0.067, 4.593], [6.061, 6.23, 4.17], [8.44, 6.109, 3.822], [9.731, 1.99, 3.288], [4.217, 1.507, 3.366], [2.756, 8.504, 10.515], [8.561, 8.494, 2.711], [5.531, 2.407, 7.209], [7.575, 7.904, 0.082], [6.88, 0.516, 2.17], [1.535, 1.356, 2.5], [3.771, 0.403, 1.038], [5.181, 5.02, 7.886], [2.143, 3.594, 1.827], [7.428, 3.074, 2.63], [5.536, 8.598, 6.469], [7.823, 3.597, 7.918], [0.816, 4.463, 5.284], [10.366, 4.584, 9.62], [5.437, 2.574, 9.695], [10.531, 2.727, 7.163], [4.508, 6.512, 0.417]], "Ti": [[7.258, 7.751, 3.679], [7.002, 5.199, 8.345], [8.462, 7.237, 6.794], [9.231, 1.145, 0.099], [4.157, 8.911, 4.987], [0.636, 6.775, 2.09], [6.658, 1.774, 8.47], [10.113, 5.385, 4.378], [7.828, 1.342, 3.48], [10.15, 6.324, 9.634], [4.436, 5.275, 4.458], [7.197, 4.672, 3.738], [8.823, 2.808, 6.58], [2.835, 6.763, 9.815], [3.234, 1.925, 1.966], [6.826, 9.052, 9.341], [3.655, 9.947, 10.115], [5.122, 6.986, 7.233], [3.353, 4.843, 1.24], [6.232, 6.654, 0.733], [9.821, 9.866, 8.447], [0.333, 2.879, 2.268], [1.696, 3.063, 6.055]], "Zr": [[0.729, 2.922, 9.148], [3.865, 3.329, 8.513], [6.511, 3.425, 0.788], [7.134, 10.123, 5.952], [4.664, 2.115, 5.309], [2.303, 0.017, 6.702], [5.287, 9.847, 2.199], [9.297, 8.781, 0.866]]}}, "run_times": ["melt and quench on the learned potential PET-MAD-S 1.6 (with VASP's single points, to correct its pressure), 6 runs (98 to 101 atoms): 7,456 to 11,987 s each on 4 vCPUs (AMD EPYC).", "r²SCAN+rVV10 relaxation in VASP, 6 runs (98 to 101 atoms): 386 to 1,122 s each on 16 vCPUs (AMD EPYC, Intel Xeon).", "r²SCAN response to a field in VASP, 4 runs (98 to 101 atoms): 1,603 to 4,363 s each on 16 vCPUs (AMD EPYC, Intel Xeon).", "r²SCAN+rVV10 force constants in VASP, 4 runs (98 to 101 atoms): 667 to 1,077 s each on 16 vCPUs (AMD EPYC, Intel Xeon).", "r²SCAN+rVV10 elastic constants in VASP, 6 runs (98 to 101 atoms): 1,046 to 3,351 s each on 16 vCPUs (AMD EPYC, Intel Xeon).", "HSE06 levels in VASP, 4 runs (98 to 101 atoms): 231 to 362 s each on 16 vCPUs (AMD EPYC, Intel Xeon).", "r²SCAN optical spectrum in VASP, 4 runs (98 to 101 atoms): 1,080 to 1,427 s each on 16 vCPUs (AMD EPYC)."]}